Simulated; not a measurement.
{"formula": "Fe3Co5", "space_group": "Cmmm", "property": "orbital make-up of the electronic states", "method": {"name": "r²SCAN, with Löwdin's projections of the states", "program": "our DFT code", "known_error": "In our tests on 61 crystals, our DFT code and VASP agreed within 0.05 eV on a centre and 1 point on a share nine times in ten, but another choice of orbitals often changes a share by 10 to 60% of itself, and typically moves a centre by 0.1 eV, or by 0.3 for an early metal's d and 0.7 for a metal's p."}, "notes": ["Our DFT code projects the states on free atoms' orbitals, made orthogonal by Löwdin's method, and our own script averages over energy, so counts and shares are approximate.", "A shell's centre is the mean energy of the middle 80% of its filled states, over all its element's atoms, and its marks are the means around their 10% and 90% points. Its count includes its share of the bonds, so a formally empty shell has one too.", "Energies are from the Fermi level, and states are counted down to −12 eV. A shell may have gaps between its marks, so its centre is a mean and needn't be a level. Weight in a distant band can pull a mark far out, and the centre too.", "Densities of states are of both spins, and are converged to about 5%, except beside narrow peaks and in dips. Those at the Fermi level are averaged over about 0.1 eV, so beside a steep edge they take in its tail.", "The rest of the states lies in shells that aren't named, such as most elements' outer s, or in no orbital, as between the atoms. Most metals' empty p shells aren't projected on, so their neighbours' counts and shares take in part of that weight.", "The remaining notes are on the crystal's structure and ground state.", "r²SCAN puts the magnetic metals Cr, Fe and Co too low in energy beside many of their compounds, so one that has been made can seem unstable, most of all where that element is among its competing phases.", "r²SCAN can give a metal moments that are too large, or that the real one lacks, and can choose the wrong order."], "values": {"filled_shells": {"Fe 3d": {"electrons_per_atom": 6.7, "centre_eV": -3.42, "lower_mark_eV": -5.5, "upper_mark_eV": -1.7}, "Co 3d": {"electrons_per_atom": 7.7, "centre_eV": -3.11, "lower_mark_eV": -5.2, "upper_mark_eV": -1.5}}, "states_at_the_fermi_level_per_eV_per_atom": 0.68, "mean_states_per_eV_per_atom_in_ranges_from_the_fermi_level": {"−1.5 to 0 eV": 0.43, "−0.3 to 0 eV": 0.59, "0 to 0.3 eV": 0.71, "0 to 1.5 eV": 1.17}, "shares_at_the_fermi_level_percent": {"Co 3d": 57, "Fe 3d": 28, "the rest": 15}, "states_at_the_fermi_level_per_eV_per_atom_of_its_element": {"Fe 3d": 0.5, "Co 3d": 0.61}}, "structure": {"cell": {"a": 5.664, "b": 7.989, "c": 3.997}, "sites": [["Fe", "2a", 0, 0, 0], ["Fe", "4j", 0, 0.2508, 0.5], ["Co", "2b", 0.5, 0, 0], ["Co", "4e", 0.25, 0.25, 0], ["Co", "4h", 0.2494, 0, 0.5]], "relaxed_in": "r²SCAN", "starting_structure": "a calculated one from the Alexandria database"}, "ground_state": {"method": "r²SCAN", "program": "our DFT code", "energy_above_hull_meV_per_atom": 15, "magnetic_order": "ferromagnetic"}, "notes_on_the_results": {"notes": ["Within 1.5 eV of the Fermi level the density of states, per eV and atom and averaged over about 0.1 eV, is highest (2.12) at +1.40 eV. Within 1.5 eV of the Fermi level it is lowest (0.16) at −0.70 eV."]}, "run_times": {"this_property": ["Our DFT code, r²SCAN single point with density of states (8 atoms, 576 k-points, 3,332-point k-mesh for the density of states, spin-polarised): 52 s on 16 vCPUs (AMD EPYC)."]}}